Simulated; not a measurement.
{"formula": "YZrTe3", "space_group": "C2/m", "property": "relaxed structure and formation energy", "method": {"name": "r²SCAN+rVV10", "program": "dft"}, "notes": ["A learned potential took the relaxation's first steps, and DFT finished it. No distortion of lower symmetry was looked for, except any that an order of spins or orbitals brings, so the crystal may be unstable against one.", "The values with spin–orbit coupling rest on a further run, with no atom moved. All the others leave it out.", "The hull is built from a list of measured and predicted phases of these elements, in the same method. Most of those were relaxed by a learned potential and then loosely by DFT, which in a few left the potential's cell as it was.", "In our tests the cohesive energies of 22 transition metals missed by 0.4 eV per atom on average, and a compound carries its elements' errors in proportion.", "The states at the Fermi level are averaged over about 0.1 eV.", "A label such as Te1 counts that element's sites, in the structure's order.", "The formation energy is relative to hcp Y (ferromagnetic in r²SCAN+rVV10, unlike the real metal; the moments lower that metal by about 40 meV per Y atom), ω-Zr (lower in r²SCAN+rVV10 than its usual form) and trigonal Te.", "Our list of phases has no other structure of this formula, so none was compared."], "values": {"formation_energy_eV_per_atom": -1.289, "energy_above_hull_meV_per_atom": 93, "cohesive_energy_eV_per_atom": 4.86, "band_gap_eV": 0.0, "states_at_fermi_level_per_eV_per_atom": 0.5, "unenhanced_sommerfeld_coefficient_mJ_per_K2_per_mol_of_atoms": 1.17, "density_g_per_cm3": 6.05, "volume_Å3_per_atom": 30.88, "magnetic_order": "none", "formation_energy_with_spin_orbit_eV_per_atom": -1.281, "band_gap_with_spin_orbit_eV": 0.0, "states_at_fermi_level_with_spin_orbit_per_eV_per_atom": 0.5, "dimensions_of_bonding": 3, "is_polar": false, "nearest_neighbours_Å": {"Zr–Te": 2.9, "Y–Te": 3.01}, "neighbours": {"Y": "6 Te (2 at 3.01, 2 at 3.03 and 2 at 3.06 Å) [YTe₆ octahedron]", "Zr": "6 Te (2 at 2.90, 2 at 2.91 and 2 at 2.96 Å) [ZrTe₆ octahedron, angles 85 to 94°]", "Te1": "2 Zr at 2.90 Å and 2 Y at 3.01 Å", "Te2": "2 Zr at 2.91 and 2.96 Å and 2 Y at 3.03 and 3.06 Å"}, "lowest_mixture_of_other_formulas": [{"formula": "Y2Te3", "space_group": "Fddd", "share_of_atoms": 0.5, "formation_energy_eV_per_atom": -1.685, "structure_is_from": "the Materials Project"}, {"formula": "Zr5Te8", "space_group": "C2/m", "share_of_atoms": 0.433, "formation_energy_eV_per_atom": -1.08, "structure_is_by_analogy": true}, {"formula": "ZrTe", "space_group": "P-6m2", "share_of_atoms": 0.067, "formation_energy_eV_per_atom": -1.074, "structure_is_from": "the Materials Project"}], "energy_above_that_mixture_meV_per_atom": 93}, "structure": {"cell": {"a": 7.227, "b": 12.516, "c": 7.264, "beta": 109.93}, "sites": [["Y", "4g", 0, 0.1683, 0], ["Zr", "4h", 0, 0.3327, 0.5], ["Te", "4i", 0.2631, 0, 0.2544], ["Te", "8j", 0.245, 0.1587, 0.7352]], "relaxed_in": "r²SCAN+rVV10", "before_relaxation": {"source": "a calculated one from the Alexandria database", "space_group": "C2/m", "cell": {"a": 7.256, "b": 12.633, "c": 7.29, "beta": 110.24}, "sites": [["Y", "4g", 0, 0.1686, 0], ["Zr", "4h", 0, 0.3311, 0.5], ["Te", "4i", 0.2626, 0, 0.2563], ["Te", "8j", 0.2455, 0.1578, 0.7357]]}}, "notes_on_the_results": {"notes": ["Through its 6 Te, Y shares edges with 3 Y and 4 Zr, and corners with 4 Zr. Through its 6 Te, Zr shares edges with 4 Y and 3 Zr, and corners with 4 Y.", "No lower state came from starting with parallel or opposed spins. The first, coarse run had moments, which died in the relaxation."], "on_the_method": {"known_error": "On compounds with a large volume per atom in our tests, it missed measured formation enthalpies by 0.06 eV per atom and volumes by 1.7% on average. Its competing phases and elements may have used any of our builds. Put on one zero, their energies agreed within 0.13 meV per atom in nine of ten, but about one magnetic run in fifty ended in another state."}}, "run_times": {"relaxation_and_ground_state": ["The learned potential PET-MAD, first guess at the structure, which DFT may not use (10 atoms): 10 s on 4 vCPUs (AMD EPYC).", "r²SCAN+rVV10 single point, 3 runs (10 atoms): from 9 s (120 k-points, light settings) to 11 s (36 k-points, spin-polarised) on 4 vCPUs (AMD EPYC), summing to 29 s.", "r²SCAN+rVV10 single point, 11 runs: from 5 s (10 atoms, 5×5×5 k-mesh, light settings) to 26 s (10 atoms, 288 k-points) on 16 vCPUs, summing to 2.9 min.", "r²SCAN+rVV10 relaxation, 3 runs (10 atoms): from 15 s to 21 s (both of those: 5×5×5 k-mesh, spin-polarised, 5 steps) on 16 vCPUs (AMD EPYC), summing to 54 s.", "r²SCAN+rVV10 single point with band energies (10 atoms, 160 k-points, bands at 241 k-points): 17 s on 16 vCPUs (AMD EPYC).", "r²SCAN+rVV10 single point with density of states (10 atoms, 63 k-points, 504-point k-mesh for the density of states): 14 s on 16 vCPUs (AMD EPYC).", "r²SCAN+rVV10+SOC single point with density of states (10 atoms, 63 k-points, 504-point k-mesh for the density of states): 43 s on 16 vCPUs (Intel Xeon).", "Together these used 83 vCPU-minutes."]}}